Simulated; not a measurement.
{"material": "amorphous SiO₂/largely crystalline HfO₂ with an oxide layer of 50% Li and 50% Mg", "family": "dipole layers between amorphous silica and largely crystalline hafnia", "design": {"dopant": "Li", "codopant": "Mg", "share": 50}, "added_cations_1e14_per_cm2": {"Li": 3.63, "Mg": 3.63}, "method": "Learned potentials made this structure. NEP89 quenched the two films, and PET-MAD relaxed them, and then, with every mass set to 25 u, melted the middle of the stack at 5000 K, held it at 3200 K for 4.5 ps, cooled it to 1400 K in 9 ps and then to 100 K, and relaxed it. r²SCAN at 500 eV (PAW, Γ point, dipole correction) then relaxed it for up to 12 steps, towards 0.12 eV/Å. Atoms tagged 0 stayed where the potentials put them, and those tagged 2 moved as one body. The undoped stacks' and crystalline oxides' values were calculated beforehand in the DFT code, with the same PAW files. A threshold shift is the vacuum step of a blank, which is the same stack with a layer of HfO₂, less this stack's.", "check_against_measurements": "This method missed its check: for six elements, differences between mean shifts were 0.32 V off, where 0.25 was allowed and predicting no change gives 0.44. That supports a large change's direction, and not its size. The other quantities are unchecked. No measured shift was compared for Li.", "limits": "There is no silicon channel, gate metal or fixed charge, and the layer was put at the interface by hand. The potentials have no explicit long-range electrostatics. PET-MAD's energies favour large dipoles more than r²SCAN's do, so it probably exaggerates differences between layers. The slab's free faces can set its gap. The melt's height is fixed by an assumed volume for each oxide, which the added thickness mostly repeats.", "note": "This is one small glass. Its step scatters from glass to glass by 0.6 to 1.2 V, depending on the layer, so only the mean of many is a prediction. A state's shares are as the DFT code divides it among the atoms, and another division would give other shares.", "zero_of_the_shifts": "The blank only adds HfO₂ to HfO₂, which should shift nothing, yet its vacuum step lies 0.26 ± 0.05 V from that of the stack with no layer, for an unknown cause. So the zero of these shifts is unsure by about that much, and those from the blank were mostly more negative than the measured ones.", "threshold_shift_of_all_cells_V": {"mean": -0.678, "standard_error": 0.085, "cells": 128, "mean_from_the_stack_with_no_layer": -0.414}, "r2SCAN": {"vacuum_step_hafnia_less_silica_eV": -1.794, "slab_gap_eV": 3.776, "highest_filled_state_shares": {"Si": 0.01, "O": 0.94, "Hf": 0.03, "Mg": 0.01, "Li": 0.01}, "lowest_empty_state_shares": {"Si": 0.0, "O": 0.43, "Hf": 0.55, "Mg": 0.01, "Li": 0.01}, "threshold_shift_V": -0.047, "largest_force_left_eV_per_angstrom": 0.115, "dopants": {"Li": {"effective_coordination_number": 3.66, "oxygen_bond_angstrom": 1.999, "share_of_its_oxygens_on_Si": 0.38, "share_of_its_oxygens_on_Hf": 0.75}, "Mg": {"effective_coordination_number": 4.23, "oxygen_bond_angstrom": 2.008, "share_of_its_oxygens_on_Si": 0.44, "share_of_its_oxygens_on_Hf": 0.75}}, "Si_O_Si_bridges": 44, "oxygens_on_one_Si": 9, "O_O_bonds": 0}, "structure_from_the_learned_potentials": {"cell_angstrom": [10.5, 10.5, 28.0], "elements": "Si O O O O Si Si O O O Si O Si O O Si Si O Si Si O O O O O O O Si O O Si O O O O O O O Si O Si Si O O Si O Si O O O O Si O O O O Si O O O Si O O Si O O Si O O Si Si Si O O O O Hf O O Hf Hf O O O O O Hf O O O O O Hf O O O Hf O O O O O O Hf O O Hf Hf Hf O O O O O Hf O O Hf Hf Hf O O Hf O O Hf O O O O Hf Hf O O Hf O Hf O Hf Hf O Hf Hf O O O O Mg Li Mg O Mg Li Mg Li Li O O", "tags": "11111010010010001101010101001101001111001001101010010010000111100101101111211121121112111212112221221111212212122111111222222121212211222212222211111111111111", "positions_angstrom": [[9.386, 3.462, 12.562], [6.862, 6.54, 11.268], [2.408, 8.503, 11.386], [0.347, 6.915, 12.418], [8.194, 4.568, 12.712], [1.683, 9.349, 6.077], [9.294, 6.651, 9.813], [3.358, 4.165, 8.673], [4.925, 0.256, 5.835], [8.95, 7.917, 10.819], [9.61, 0.079, 6.262], [5.833, 0.377, 8.302], [3.508, 1.553, 11.624], [0.012, 7.313, 8.954], [5.95, 8.423, 5.506], [5.747, 9.278, 8.572], [7.905, 2.478, 10.214], [2.494, 5.938, 12.328], [7.364, 8.308, 6.35], [6.373, 0.362, 12.169], [2.105, 6.207, 7.921], [0.419, 4.16, 12.703], [8.967, 1.576, 6.084], [8.889, 0.237, 16.793], [4.511, 8.769, 7.626], [5.604, 8.692, 10.043], [7.072, 8.589, 7.933], [4.584, 9.181, 6.032], [9.269, 2.664, 11.128], [2.166, 0.645, 11.955], [1.116, 0.447, 8.382], [4.774, 0.548, 11.918], [8.209, 4.13, 6.774], [3.106, 8.949, 5.354], [5.566, 4.794, 12.642], [1.32, 10.406, 14.469], [7.171, 1.198, 11.0], [6.719, 9.255, 12.194], [8.014, 2.541, 7.006], [8.266, 6.064, 8.674], [9.751, 8.076, 12.228], [0.682, 6.831, 7.549], [0.907, 7.991, 6.471], [9.202, 2.34, 13.78], [6.047, 7.959, 11.426], [1.533, 2.036, 8.368], [1.822, 1.066, 15.479], [8.243, 2.182, 8.578], [1.557, 4.999, 10.279], [2.145, 10.183, 7.389], [6.48, 2.259, 6.598], [1.495, 9.816, 11.307], [10.131, 0.107, 7.819], [10.202, 5.732, 6.893], [6.565, 0.891, 13.739], [7.892, 6.78, 6.18], [8.597, 5.654, 7.124], [3.987, 2.076, 7.408], [8.492, 9.428, 5.942], [9.796, 5.46, 10.768], [0.804, 5.489, 11.672], [3.628, 6.553, 10.022], [7.022, 3.846, 10.501], [5.31, 1.259, 7.039], [0.48, 10.253, 5.383], [3.517, 1.937, 10.048], [3.064, 2.584, 8.606], [1.169, 10.239, 9.808], [4.67, 7.547, 12.213], [2.675, 5.5, 9.24], [3.263, 7.12, 11.509], [6.871, 4.944, 11.766], [0.183, 8.21, 15.791], [1.676, 0.139, 16.863], [1.987, 9.301, 20.832], [3.282, 1.592, 15.068], [7.815, 1.932, 15.272], [5.348, 5.834, 16.812], [8.986, 9.301, 20.83], [2.224, 8.618, 15.418], [1.94, 6.472, 18.452], [3.738, 8.975, 22.645], [0.993, 2.532, 15.573], [1.888, 4.969, 16.979], [5.619, 8.453, 17.907], [1.983, 1.329, 20.63], [9.131, 1.409, 18.437], [2.818, 7.785, 17.231], [0.347, 7.692, 18.659], [5.486, 4.05, 20.83], [5.683, 3.303, 17.909], [8.987, 4.053, 20.834], [4.908, 7.658, 16.161], [6.123, 0.769, 16.568], [3.736, 1.282, 22.585], [0.235, 6.534, 22.595], [3.738, 10.414, 21.114], [7.42, 5.514, 18.944], [7.237, 6.533, 22.59], [1.988, 4.053, 20.829], [0.126, 5.133, 18.864], [3.374, 7.183, 14.788], [3.759, 0.199, 19.012], [5.291, 1.499, 18.434], [0.239, 3.723, 22.644], [8.88, 8.025, 13.583], [5.486, 7.829, 22.22], [0.236, 10.416, 21.115], [4.019, 4.329, 17.082], [7.235, 3.724, 22.646], [0.129, 0.095, 18.984], [0.236, 8.977, 22.644], [8.984, 1.33, 20.634], [0.407, 2.534, 18.366], [0.143, 3.971, 17.004], [3.361, 2.46, 17.881], [3.633, 5.381, 18.937], [7.093, 9.53, 17.259], [9.108, 6.493, 18.565], [8.986, 7.83, 22.221], [8.988, 6.581, 20.636], [3.738, 6.533, 22.592], [5.486, 2.578, 22.22], [5.484, 1.328, 20.634], [0.236, 1.283, 22.587], [2.031, 1.184, 18.574], [7.235, 8.974, 22.645], [0.079, 9.524, 12.115], [5.484, 6.576, 20.637], [4.055, 9.47, 15.557], [8.987, 2.578, 22.22], [1.986, 7.83, 22.224], [6.582, 3.291, 15.15], [7.218, 0.421, 18.914], [0.237, 5.168, 21.121], [5.488, 9.3, 20.828], [3.737, 5.167, 21.119], [7.237, 1.282, 22.591], [8.895, 7.45, 15.47], [7.237, 5.165, 21.119], [1.985, 6.581, 20.64], [1.987, 2.578, 22.216], [7.238, 10.416, 21.117], [3.736, 3.724, 22.644], [3.555, 2.767, 12.664], [9.313, 5.685, 16.514], [3.764, 4.276, 15.078], [4.904, 0.538, 14.967], [3.955, 5.787, 13.68], [2.35, 3.325, 14.127], [8.734, 2.87, 16.985], [5.1, 3.464, 13.878], [6.992, 4.472, 17.296], [10.458, 9.252, 17.519], [5.649, 6.504, 18.773], [10.466, 0.535, 13.333], [6.894, 8.251, 15.586], [8.606, 8.166, 17.487]]}, "structure_after_r2SCAN": {"cell_angstrom": [10.5, 10.5, 28.0], "elements": "Si O O O O Si Si O O O Si O Si O O Si Si O Si Si O O O O O O O Si O O Si O O O O O O O Si O Si Si O O Si O Si O O O O Si O O O O Si O O O Si O O Si O O Si O O Si Si Si O O O O Hf O O Hf Hf O O O O O Hf O O O O O Hf O O O Hf O O O O O O Hf O O Hf Hf Hf O O O O O Hf O O Hf Hf Hf O O Hf O O Hf O O O O Hf Hf O O Hf O Hf O Hf Hf O Hf Hf O O O O Mg Li Mg O Mg Li Mg Li Li O O", "tags": "11111010010010001101010101001101001111001001101010010010000111100101101111211121121112111212112221221111212212122111111222222121212211222212222211111111111111", "positions_angstrom": [[9.366, 3.528, 12.491], [6.876, 6.582, 11.204], [2.434, 8.565, 11.43], [0.325, 6.995, 12.363], [8.174, 4.626, 12.654], [1.683, 9.349, 6.077], [9.276, 6.682, 9.788], [3.358, 4.165, 8.673], [4.925, 0.256, 5.835], [8.925, 7.986, 10.728], [9.61, 0.079, 6.262], [5.833, 0.377, 8.302], [3.512, 1.602, 11.573], [0.012, 7.313, 8.954], [5.95, 8.423, 5.506], [5.747, 9.278, 8.572], [7.895, 2.505, 10.181], [2.448, 5.973, 12.279], [7.364, 8.308, 6.35], [6.374, 0.392, 12.112], [2.105, 6.207, 7.921], [0.4, 4.223, 12.664], [8.967, 1.576, 6.084], [8.774, 0.396, 16.571], [4.511, 8.769, 7.626], [5.549, 8.708, 10.034], [7.072, 8.589, 7.933], [4.584, 9.181, 6.032], [9.268, 2.713, 11.07], [2.168, 0.716, 11.896], [1.116, 0.447, 8.382], [4.762, 0.604, 11.967], [8.209, 4.13, 6.774], [3.106, 8.949, 5.354], [5.539, 4.879, 12.558], [1.208, 10.54, 14.282], [7.164, 1.218, 10.947], [6.695, 9.289, 12.138], [8.014, 2.541, 7.006], [8.266, 6.064, 8.674], [9.728, 8.152, 12.125], [0.682, 6.831, 7.549], [0.907, 7.991, 6.471], [9.173, 2.4, 13.684], [6.035, 7.978, 11.396], [1.533, 2.036, 8.368], [1.756, 1.198, 15.265], [8.243, 2.182, 8.578], [1.528, 5.008, 10.252], [2.145, 10.183, 7.389], [6.48, 2.259, 6.598], [1.508, 9.868, 11.297], [10.131, 0.107, 7.819], [10.202, 5.732, 6.893], [6.617, 0.928, 13.654], [7.892, 6.78, 6.18], [8.597, 5.654, 7.124], [3.987, 2.076, 7.408], [8.492, 9.428, 5.942], [9.773, 5.506, 10.762], [0.783, 5.555, 11.628], [3.605, 6.579, 10.016], [7.005, 3.867, 10.461], [5.31, 1.259, 7.039], [0.48, 10.253, 5.383], [3.579, 1.891, 9.988], [3.064, 2.584, 8.606], [1.189, 10.211, 9.784], [4.675, 7.546, 12.198], [2.675, 5.5, 9.24], [3.253, 7.16, 11.497], [6.855, 4.988, 11.7], [0.066, 8.35, 15.583], [1.605, 0.27, 16.648], [1.893, 9.469, 20.593], [3.212, 1.702, 14.826], [7.741, 2.023, 15.143], [5.256, 5.969, 16.569], [8.892, 9.469, 20.591], [2.112, 8.735, 15.204], [1.837, 6.628, 18.219], [3.643, 9.143, 22.406], [0.937, 2.664, 15.391], [1.789, 5.133, 16.752], [5.496, 8.59, 17.686], [1.889, 1.496, 20.391], [9.044, 1.56, 18.226], [2.722, 7.937, 17.015], [0.245, 7.838, 18.417], [5.392, 4.217, 20.591], [5.577, 3.449, 17.731], [8.893, 4.221, 20.595], [4.801, 7.795, 15.934], [6.007, 0.902, 16.359], [3.642, 1.45, 22.346], [0.141, 6.702, 22.356], [3.644, 10.582, 20.875], [7.322, 5.659, 18.708], [7.142, 6.701, 22.351], [1.893, 4.221, 20.59], [0.034, 5.282, 18.645], [3.248, 7.291, 14.591], [3.657, 0.356, 18.788], [5.192, 1.636, 18.196], [0.145, 3.891, 22.405], [8.79, 8.129, 13.421], [5.392, 7.996, 21.981], [0.141, 10.584, 20.876], [3.922, 4.47, 16.888], [7.141, 3.891, 22.407], [0.037, 0.245, 18.75], [0.141, 9.144, 22.404], [8.89, 1.497, 20.395], [0.326, 2.686, 18.158], [0.066, 4.106, 16.788], [3.261, 2.594, 17.612], [3.538, 5.541, 18.706], [6.963, 9.66, 17.046], [9.011, 6.628, 18.338], [8.892, 7.997, 21.982], [8.893, 6.748, 20.397], [3.644, 6.701, 22.353], [5.392, 2.745, 21.981], [5.39, 1.496, 20.395], [0.142, 1.451, 22.348], [1.939, 1.336, 18.335], [7.14, 9.142, 22.406], [0.06, 9.588, 12.04], [5.39, 6.744, 20.398], [3.944, 9.592, 15.321], [8.892, 2.746, 21.981], [1.891, 7.998, 21.985], [6.521, 3.399, 15.008], [7.129, 0.554, 18.696], [0.143, 5.336, 20.882], [5.393, 9.467, 20.589], [3.643, 5.334, 20.88], [7.143, 1.45, 22.352], [8.784, 7.568, 15.294], [7.143, 5.333, 20.88], [1.891, 6.748, 20.4], [1.892, 2.746, 21.977], [7.144, 10.584, 20.878], [3.642, 3.892, 22.405], [3.533, 2.895, 12.498], [9.233, 5.814, 16.291], [3.664, 4.387, 14.897], [4.82, 0.626, 14.718], [3.906, 5.848, 13.605], [2.25, 3.476, 13.899], [8.653, 3.025, 16.816], [5.028, 3.557, 13.768], [6.889, 4.593, 17.016], [10.345, 9.404, 17.287], [5.55, 6.621, 18.519], [10.288, 0.617, 13.222], [6.777, 8.412, 15.37], [8.495, 8.315, 17.282]]}, "run_times": ["melt and quench of 2 cells with the learned potential PET-MAD, 64 runs (158 atoms): 2,810 to 4,881 s each on 4 vCPUs (AMD EPYC, Intel Xeon).", "r²SCAN relaxation, 128 runs (158 atoms): 86 to 916 s each on 16 vCPUs (AMD EPYC, Intel Xeon).", "HSE06 single point, 4 runs (158 atoms): 367 to 1,049 s each on 16 vCPUs (AMD EPYC, Intel Xeon)."]}